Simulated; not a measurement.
{"what": "The least recoil energy that knocks F off a surface, as in sputtering and in the ion step of plasma atomic layer etching", "surface": "AlN(0001), with NH₂ on three in four of the top Al atoms and NH₃ on the rest, then modified (NH₂ replaced by F: 1 in the cell, or 1.0 per nm²)", "kick": "It's given to the F atom, along the outward normal.", "series": "Other records change the material, its ending, the modifier, its coverage, the kicked atoms or the angle.", "method": "Born–Oppenheimer molecular dynamics in plane-wave PAW DFT, with r²SCAN in VASP, a cutoff of 400 eV and no dipole correction. It has Γ alone, Gaussian smearing of 0.08 eV, whose free energy it follows, and the PAW files Al, F, H and N.", "search": "The kicked atoms are given one common velocity, and the rest start still, at 0 K. Velocity Verlet moves them on VASP's forces, with no thermostat and a time step that keeps each move under about 0.1 Å. As bonds stretch, the electrons are solved again from spin-polarised starts, and a lower state is taken. A trial near the threshold then goes back to about where that state became the lower. The energy that it still gains is added to the outward motion of the kicked atoms and their ligands. A trial ends once the leading atom has turned back, or has come clear, with whatever it carries, by 2.5 Å more than the covalent radii's sum and at least 4 Å, or by 0.8 Å less once it's over the whole slab and pulled by under 0.2 eV/Å. One that does neither in 1.6 ps or 700 steps, or that nears the slab's next image, counts as not leaving. One that is clear counts as leaving if it has energy to spare. That is its kinetic energy along the normal, less the binding that remains and the numerical drift of the total energy, of which a hot molecule, or one with atoms that weren't kicked, is charged only its rise's share. The binding comes from the slab and the fragment calculated apart, each neutral and as it stands. Kicks are tried until one that takes it off and one that doesn't lie within 6%. That assumes that a stronger kick never does less, which can fail where the atom runs into others or can take them with it. Where that seemed likely, a weaker kick was tried too.", "limits": "This is one site and one direction, and counts only the first flight. What leaves is taken to be neutral, and the electrons stay in their lowest state that was found. Their total spin is free to change, which a real flight may be too quick for, and would then cost more. There are no vibrations, which would spread the threshold, and no spin–orbit coupling, which would lower it for a heavy open-shell atom. It isn't the ion energy at which sputtering begins, since an ion passes on only part of its energy, and that has to be turned outwards.", "check_against_measurements": "Three thresholds in r²SCAN were checked against electron-beam damage. A threshold's largest part is the energy to free an atom, which was checked by 24 elements' cohesive energies, without zero-point or spin–orbit terms. In r²SCAN those are a mean of 0.36 eV (6%) off, and the differences between elements 0.51 eV (25%), of which 94% have the right sign. The three thresholds meet the marks that were set beforehand, and those differences miss theirs, of 20%. Neither check has a surface of this sort, so it's unchecked.", "slab": "Al₄₈FH₃₄N₅₉, over 100 Å². The slab was cut from the bulk crystal, with 4 bilayers, and H on three in four of the back's N atoms, which fills its bands. The lowest 2 bilayers and those H are held. The best arrangements from annealing with the learned potential PET-MAD-S were at most 0.01 eV lower in DFT. Of the surface before its modification: The slab is undoped, so the field of the crystal's spontaneous polarisation isn't screened by carriers. Its lowest empty level lies at its back, which narrows its gap and can take an adsorbate's electron. The modified layer is the lowest, in r²SCAN+rVV10 in our DFT code, of those that learned potentials proposed after 4,380 trial structures. A plasma leaves a layer that is less ordered, and often thicker. Its lattice is r²SCAN+rVV10's, from our DFT code. Its free atoms were relaxed in r²SCAN in VASP, to a largest force of 0.02 eV/Å.", "threshold_in_r²SCAN": {"eV": 8.74, "between_eV": [8.631, 9.106], "found": "where the spare energy vanishes, by interpolation", "the_F_leaves_just_above_it_as": "F", "ratio_to_the_frozen_removal_energy": 1.18}, "doubts": ["Some of these results are doubtful; see the notes after them."], "the_kicked_atoms": {"about": "In r²SCAN, before the kick. Bonds are judged by distance, up to 1.25 times the covalent radii's sum, but none is counted between a compound's cations, and only one for an H on a non-metal. Bader's charges scatter by about 0.1 e between like atoms.", "kicked_mass_Da": 19.0, "depth_of_the_F_under_the_highest_atom_Å": 0.8, "bonds_to_the_rest_Å": {"F–Al": [1.73]}, "Bader_charges_e": {"the_kicked_F": -0.88, "mean_of_the_atoms_that_hold_it": {"Al": 2.42}}, "the_slab's_gap_on_these_k_points_eV": 3.18}, "frozen_removal_energy": {"about": "The energy to take the kicked atoms far away with every atom frozen, theirs and the slab's, as single points on the r²SCAN structure. The slab and the free atoms are each neutral, and each the lowest that a few starting spins led to. The other methods start from r²SCAN's electronic states, and only rVV10 has long-range dispersion. Nothing relaxes, so it's more than a desorption energy.", "eV": {"r²SCAN": 7.39, "r²SCAN+rVV10": 7.46, "PBEsol": 7.52, "RPBE": 6.88, "HSE06": 7.13}, "the_methods": "agree that it costs energy", "spread_eV": 0.64, "spread_%_of_r²SCAN's": 8.7, "moments_in_r²SCAN_μB": {"free F": 1, "the slab that is left": 1.0}}, "trials_in_r²SCAN": [{"kick_eV": 8.631, "outcome": "F comes clear, but would fall back", "after_fs": 62, "steps_calculated": 48, "highest_rise_Å": 4.23, "kinetic_energy_along_the_normal_eV": 2.81, "binding_that_remains_eV": 2.8, "spare_eV": -0.13, "gained_by_changes_of_spin_state_eV": 0.01, "drift_of_the_total_energy_%_of_the_kick": 1.6}, {"kick_eV": 9.106, "outcome": "F leaves", "after_fs": 58, "steps_calculated": 47, "highest_rise_Å": 4.2, "kinetic_energy_along_the_normal_eV": 3.27, "binding_that_remains_eV": 2.7, "spare_eV": 0.46, "drift_of_the_total_energy_%_of_the_kick": 1.2}, {"kick_eV": 10.65, "outcome": "F leaves", "after_fs": 51, "steps_calculated": 47, "highest_rise_Å": 4.21, "kinetic_energy_along_the_normal_eV": 4.8, "binding_that_remains_eV": 2.52, "spare_eV": 2.17, "drift_of_the_total_energy_%_of_the_kick": 1.0}], "the_slowest_flight_that_left": {"about": "In r²SCAN, after the kick of 9.106 eV. The rise, the kinetic energy and the pull are along the normal, for the centre of mass of the kicked atoms with any ligands that hung on them, less any that have broken away. Their moment is that within the PAW spheres, which hold only part of it.", "columns": ["fs", "rise_Å", "kinetic_energy_eV", "the_cell's_potential_energy_eV", "pull_back_eV_per_Å", "moment_μB"], "rows": [[5.73, 0.54, 8.03, 1.09, 2.51, 0.0], [11.92, 1.07, 6.84, 2.24, 1.97, 0.0], [17.45, 1.52, 6.06, 2.98, 1.63, 0.0], [24.54, 2.06, 5.26, 3.79, 1.43, 0.0], [30.85, 2.51, 4.67, 4.35, 1.2, 0.0], [38.91, 3.04, 4.08, 4.8, 0.95, 0.0], [47.51, 3.58, 3.63, 5.15, 0.82, 0.0], [54.99, 4.02, 3.35, 5.39, 0.49, 0.0]], "hardest_pull_eV_per_Å": 2.59, "at_a_rise_of_Å": 0.45, "as_F_comes_clear": {"angle_from_the_normal_deg": 1, "kinetic_energy_of_its_sideways_motion_eV": 0.0, "kinetic_energy_of_the_slab_eV": 0.47, "largest_move_of_an_atom_of_the_slab_Å": 0.47}}, "least_energy_of_a_particle_that_could_give_the_kick": {"about": "By the kinematics of one elastic head-on collision, from the r²SCAN threshold. They hold only for one direct hit from behind the atom, as by an electron that has crossed a thin foil, and aren't thresholds for a plasma's ions.", "an_ion_eV": {"He": 15.2, "Ne": 8.74, "Ar": 10.0, "Kr": 14.5, "Xe": 19.8}, "an_electron_keV": 70.8}, "tests_of_the_method": {"The frozen removal energy in r²SCAN on a shifted 2×2 mesh": {"eV": 7.43, "difference_eV": 0.04, "difference_%": 0.5}, "The whole search in PBEsol, on the slab relaxed in it at the same lattice": {"eV": 8.45, "difference_eV": -0.29, "difference_%": -3.3, "between_eV": [8.045, 8.488]}, "The whole search in RPBE, on the slab relaxed in it at the same lattice": {"eV": 7.9, "difference_eV": -0.83, "difference_%": -9.5, "between_eV": [7.652, 8.073]}}, "structure": {"about": "In Å, with atoms counted from 0.", "cell": [[10.752, 0.0, 0.0], [-5.376, 9.311, 0.0], [0.0, 0.0, 25.5]], "symbols": ["N", "N", "N", "N", "N", "N", "N", "N", "N", "N", "N", "N", "Al", "Al", "Al", "Al", "Al", "Al", "Al", "Al", "Al", "Al", "Al", "Al", "N", "N", "N", "N", "N", "N", "N", "N", "N", "N", "N", "N", "Al", "Al", "Al", "Al", "Al", "Al", "Al", "Al", "Al", "Al", "Al", "Al", "H", "H", "H", "H", "H", "H", "H", "H", "H", "N", "N", "N", "N", "N", "N", "N", "N", "N", "N", "N", "N", "Al", "Al", "Al", "Al", "Al", "Al", "Al", "Al", "Al", "Al", "Al", "Al", "N", "N", "N", "N", "N", "N", "N", "N", "N", "N", "N", "N", "Al", "Al", "Al", "Al", "Al", "Al", "Al", "Al", "Al", "Al", "Al", "Al", "N", "H", "H", "N", "H", "H", "N", "H", "N", "H", "H", "N", "H", "H", "N", "H", "H", "N", "H", "H", "N", "H", "H", "N", "H", "H", "N", "H", "H", "H", "H", "H", "H", "N", "H", "H", "F"], "positions": [[-0.896, 4.656, 3.023], [-0.897, 7.76, 3.023], [-3.583, 9.31, 3.023], [1.793, 3.106, 3.022], [1.793, 6.206, 3.022], [4.48, 1.552, 3.023], [4.478, 4.656, 3.022], [4.48, 7.759, 3.023], [7.169, 0.002, 3.022], [7.169, 3.103, 3.022], [-3.583, 6.209, 3.023], [9.854, 1.552, 3.022], [-1.755, 6.144, 3.587], [3.621, 0.063, 3.587], [0.896, 1.552, 3.617], [0.823, 4.656, 3.587], [0.896, 7.76, 3.617], [3.62, 3.04, 3.587], [3.62, 6.271, 3.587], [3.621, 9.248, 3.587], [6.199, 1.552, 3.587], [6.272, 4.656, 3.617], [6.199, 7.759, 3.587], [-1.755, 3.167, 3.587], [-1.792, 6.208, 5.482], [3.584, 0.0, 5.482], [0.896, 1.552, 5.482], [0.896, 4.656, 5.482], [0.896, 7.759, 5.482], [3.584, 3.104, 5.482], [3.584, 6.208, 5.482], [8.96, 0.0, 5.482], [6.272, 1.552, 5.482], [6.272, 4.656, 5.482], [-4.48, 7.759, 5.482], [-1.792, 3.104, 5.482], [-0.896, 4.656, 6.07], [-0.896, 7.759, 6.07], [1.792, 0.0, 6.07], [1.792, 3.104, 6.07], [1.792, 6.208, 6.07], [4.48, 1.552, 6.07], [4.48, 4.656, 6.07], [4.48, 7.759, 6.07], [7.168, 0.0, 6.07], [7.168, 3.104, 6.07], [-3.584, 6.208, 6.07], [-0.896, 1.552, 6.07], [-0.885, 7.759, 2.0], [1.787, 0.009, 2.0], [1.786, 3.095, 2.0], [1.787, 6.216, 2.0], [4.49, 4.656, 2.0], [1.787, 9.303, 2.0], [7.163, 3.113, 2.0], [7.163, 6.199, 2.0], [-0.886, 1.552, 2.0], [-0.894, 4.656, 7.961], [-0.888, 7.758, 7.953], [1.788, 0.005, 7.952], [1.787, 3.1, 7.954], [1.793, 6.213, 7.956], [4.479, 1.551, 7.958], [4.483, 4.655, 7.95], [4.478, 7.759, 7.962], [1.789, 9.309, 7.956], [7.167, 3.107, 7.957], [7.167, 6.204, 7.95], [-0.893, 1.55, 7.956], [-1.794, 6.212, 8.562], [-1.796, 9.304, 8.559], [0.894, 1.552, 8.586], [0.904, 4.659, 8.566], [0.899, 7.76, 8.59], [3.579, 3.108, 8.559], [3.584, 6.201, 8.568], [8.955, 0.004, 8.571], [6.272, 1.55, 8.561], [6.269, 4.659, 8.573], [-4.474, 7.758, 8.561], [8.963, 3.1, 8.561], [-1.795, 6.211, 10.444], [-1.796, 9.302, 10.438], [0.89, 1.552, 10.468], [0.905, 4.667, 10.451], [0.901, 7.764, 10.474], [3.577, 3.107, 10.438], [3.593, 6.197, 10.455], [3.575, 9.312, 10.458], [6.267, 1.561, 10.451], [6.27, 4.653, 10.454], [-4.47, 7.752, 10.441], [-1.791, 3.103, 10.453], [-0.892, 4.662, 10.984], [-0.896, 7.756, 11.077], [1.791, -0.002, 11.074], [1.784, 3.104, 11.077], [1.805, 6.22, 11.088], [4.463, 1.55, 10.979], [4.482, 4.647, 11.082], [4.49, 7.759, 10.983], [7.157, 0.009, 11.094], [7.168, 3.11, 11.013], [7.168, 6.199, 11.083], [9.855, 1.545, 11.095], [-0.813, 4.683, 12.926], [-0.791, 5.681, 13.22], [-1.616, 4.215, 13.348], [-0.852, 7.674, 12.94], [-0.061, 8.245, 13.25], [-1.649, 8.104, 13.404], [1.842, 0.033, 12.937], [0.983, 0.454, 13.294], [1.705, 3.153, 12.94], [1.752, 2.227, 13.361], [2.539, 3.623, 13.298], [1.931, 6.343, 12.942], [1.1, 6.747, 13.37], [2.061, 5.458, 13.426], [4.375, 1.528, 12.915], [4.335, 2.494, 13.271], [5.201, 1.031, 13.278], [4.491, 4.52, 12.936], [4.135, 5.277, 13.508], [5.383, 4.246, 13.338], [4.504, 7.771, 12.919], [3.623, 7.306, 13.223], [4.534, 8.758, 13.235], [7.149, 6.217, 12.941], [6.885, 5.34, 13.376], [-2.734, 6.497, 13.388], [9.895, 1.466, 12.949], [9.0, 1.566, 13.417], [5.343, 7.262, 13.248], [10.528, 2.124, 13.397], [0.069, 4.194, 13.201], [1.828, -0.907, 13.335], [3.505, 1.013, 13.178], [7.002, 0.147, 12.936], [7.434, -0.547, 13.536], [7.2, 1.067, 13.321], [7.162, 3.109, 12.738]], "held_atoms": [0, 1, 2, 3, 4, 5, 6, 7, 8, 9, 10, 11, 12, 13, 14, 15, 16, 17, 18, 19, 20, 21, 22, 23, 24, 25, 26, 27, 28, 29, 30, 31, 32, 33, 34, 35, 36, 37, 38, 39, 40, 41, 42, 43, 44, 45, 46, 47, 48, 49, 50, 51, 52, 53, 54, 55, 56], "kicked_atoms": [141], "direction_of_the_kick": [0, 0, 1], "moves_of_over_0.2_Å_by_the_end_of_the_trial_at_9.106_eV": {"Al 102": [0.01, 0.01, -0.25], "H 129": [-0.38, 0.26, 0.12], "H 130": [-0.03, -0.22, 0.2], "H 132": [0.03, -0.24, 0.14], "F 141": [0.02, 0.03, 4.2]}}, "notes_on_the_results": {"doubts": ["At 9.106 eV, F came clear with no moment, though it has an odd number of electrons when neutral. So it's probably an ion there, and the binding that remains, 2.70 eV (30% of the kick), includes the cost of making it neutral. As an ion, it may leave after a weaker kick."]}, "run_times": ["r²SCAN relaxation in VASP (142 atoms): 353 s on 32 vCPUs (AMD EPYC).", "single point in VASP (r²SCAN), 7 runs (141 to 142 atoms): 85 to 325 s each on 32 vCPUs (AMD EPYC, Intel Xeon).", "single points of a free atom or molecule in VASP, in several spin states (r²SCAN) (1 atoms): 45 s on 16 vCPUs (AMD EPYC).", "a leg of a r²SCAN trajectory in VASP, 3 runs (142 atoms): 2,398 to 2,817 s each on 32 vCPUs (AMD EPYC).", "PBEsol relaxation in VASP (142 atoms): 216 s on 32 vCPUs (Intel Xeon).", "a leg of a PBEsol trajectory in VASP, 3 runs (142 atoms): 1,092 to 1,452 s each on 32 vCPUs (AMD EPYC, Intel Xeon).", "single point in VASP (PBEsol), 3 runs (141 atoms): 91 to 139 s each on 32 vCPUs (AMD EPYC, Intel Xeon).", "single points of a free atom or molecule in VASP, in several spin states (PBEsol) (1 atoms): 35 s on 16 vCPUs (AMD EPYC).", "RPBE relaxation in VASP (142 atoms): 189 s on 32 vCPUs (AMD EPYC).", "a leg of a RPBE trajectory in VASP, 3 runs (142 atoms): 995 to 1,420 s each on 32 vCPUs (AMD EPYC, Intel Xeon).", "single point in VASP (RPBE), 3 runs (141 atoms): 109 to 305 s each on 32 vCPUs (AMD EPYC, Intel Xeon).", "single points of a free atom or molecule in VASP, in several spin states (RPBE) (1 atoms): 14 s on 16 vCPUs (AMD EPYC).", "single points in VASP (r²SCAN, r²SCAN+rVV10, PBEsol, RPBE), 2 runs (141 to 142 atoms): 125 to 238 s each on 32 vCPUs (AMD EPYC).", "single points of a free atom or molecule in VASP, in several spin states (r²SCAN, r²SCAN+rVV10, PBEsol, RPBE) (1 atoms): 59 s on 16 vCPUs (AMD EPYC).", "r²SCAN single point in VASP, with Bader's charges by critic2 (142 atoms): 99 s on 32 vCPUs (Intel Xeon).", "single points in VASP (r²SCAN, HSE06), 2 runs (141 to 142 atoms): 357 to 600 s each on 32 vCPUs (AMD EPYC).", "single points of a free atom or molecule in VASP, in several spin states (r²SCAN, HSE06) (1 atoms): 47 s on 16 vCPUs (AMD EPYC)."]}